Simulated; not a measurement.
{"title": "A matched pair for the selective deposition of Si: SiH₄, with no inhibitor, on H-terminated SiGe and on SiO₂", "precursor": "SiH₄ [silane]", "series": ["Selective deposition: SiH₄ [silane], with no inhibitor, on two surfaces. The first is each member in turn, and the second is amorphous SiO₂ with 4.1 OH per nm²", "Selective deposition: each precursor, with no inhibitor, on two surfaces. The first is Si₀.₅Ge₀.₅(100)-(2×1), with one H on each dimer atom, and the second is amorphous SiO₂ with 4.1 OH per nm²"], "method": "Plane-wave PAW DFT, on periodic slabs. Learned potentials quenched any glass and proposed the poses and paths, and r²SCAN+rVV10 refined the lowest, so it gives the structures, bond lengths and charges. The other functionals' energies are single points on those structures, with hybrids only where the slab has a gap. A lower pose or path may exist, and only a few sorts of first reaction were searched.", "known_errors": "Such calculations failed our test of whether they predict a measured selectivity. A kinetic rule, which we fixed beforehand, turned their energies into a call of growth on one surface, on the other, or with no selectivity. It was right for 22 of 50 published cases (44%), where always saying “no selectivity” is right for 25. Of the 25 selective cases it got 6 and had 3 backwards, and it called 9 of the other 25 selective. Where all the functionals agreed it was right for 19 of 38. On 24 further cases it got 11, as does that same guess. This tests the slabs, the energies and that rule together, and says nothing of any one energy's accuracy. The simpler comparisons of rates that are given here weren't tested themselves, and neither they nor the methods' agreement should be read as a forecast of whether or where a film grows. Each surface is one small, ideal patch, which is taken to stay as it is. A rate is that of the most reactive site that was found, however scarce, so a face with few such sites can seem as reactive as one with many. Steps, grain boundaries, dirt, later reactions, the precursor's decomposition in the gas and the growth of nuclei are left out, so a ratio of first steps' rates isn't a film's selectivity. This method's transition states missed our check against measurements: r²SCAN+rVV10 put 18 of 19, mostly of small molecules on silicon and metals, lower against the gas than experiments do, and was off by 0.38 eV on average (76% of their mean size, or 3.7 decades in a rate at 250 °C), and rev-vdW-DF2 by 0.30 eV (59%). A second check judged r²SCAN+rVV10's mean errors by pass marks that we fixed beforehand. Its measurements are mostly of small molecules, and its desorptions mostly of weakly bound ones, near 200 K. The 55 free-energy barriers to desorption from metals were 22% off, mostly too high, which passes, but is no better than guessing one value for all (rev-vdW-DF2 was 30% off, mostly too low, and misses). Without Au and Ag r²SCAN+rVV10's error is 32%, which would miss. The 31 on bare oxides and graphite were 18% off, which passes (rev-vdW-DF2 was 29% off, and misses). The 20 prefactors of desorption were 1.5 decades off, mostly too high, which only just passes, but is no better than guessing one value for all. The 16 free-energy barriers to a first reaction on metals were 26% off, mostly too low, which misses (rev-vdW-DF2 was 26% off, mostly too low, and misses). The 14 free-energy barriers to a layer's decomposition on metals were 51% off, mostly too high, which misses, and is no better than guessing one value for all (rev-vdW-DF2 was 50% off, and misses). The worst was four times too high, in a perfect layer that left its fragments no free site, and 3 more layers gave no value. The 10 chances that a precursor reacts at a collision were 4.2 decades off, too high in 8, which misses, and is no better than guessing one value for all (rev-vdW-DF2 was 4.0 decades off, too high in 8, and misses). About half of those references are our estimates from the dose that saturates a face, whereas the calculation is for its best site. The 12 chances that H₂ or CH₄ reacts at a collision with a metal were 1.6 decades off, too high in 12, which passes (rev-vdW-DF2 was 1.0 decades off, too high in 10, and passes). The 43 full layers' densities were 27% off, which misses. On metals the outcome was right for 42 of 43 molecules that react on heating, and 18 of 27 that leave whole, which misses. Another 5 of its slowest cases hadn't ended. No rate was checked for a precursor of Mo, Ru or Hf, on a native oxide, or for any precursor on a layer. Our H-terminated SiGe(100) is taken to keep all its H, but a dimer's loss of H₂ costs only 1.7 eV on average in r²SCAN+rVV10. So a hot face has some bare dimers, whose reactions are left out, and can outweigh those that are given. The SiO₂ slab isn't in its lowest form. The values here count from the slab as it was prepared, unless they say otherwise.", "definitions": "Energies are electronic ones, in eV, with no zero-point term. A binding energy, a top and a reaction energy count from the surface and the molecule apart, and are negative where they lie lower. A reaction's top is its highest saddle, or what stands in for one, and its products may lie higher still. Its barrier is that top above the whole molecule's bound state, as it's given. No barrier was searched between that state and the gas or a path's start, so the desorption barrier is taken as the binding's size. A reaction's values are those of the site where its path was followed, and its product may lie lower at another. A table of the fastest reaction's rates takes each method's own fastest at each temperature. A star marks what is bound to the surface, and ·H a molecule or ligand that has taken up a hydrogen.", "rates": {"about": "Rates are by transition-state theory, from each named method's energies on r²SCAN+rVV10's structures, with a value for each temperature. The spread is the range of the methods' logarithms. rev-vdW-DF2 and optB88-vdW are close kin, so their agreement shows little. Gases are ideal, with their translation, rigid rotation, symmetry number and spin. Calculated vibrations are r²SCAN+rVV10's harmonic ones, of the whole molecule and of the surface's light atoms that it engages. A small imaginary one counts as real, and any under 50 cm⁻¹ is raised to that. Estimated vibrations come from a rule of ours, which turns a gas's rigid motions into soft vibrations and is fitted to calculated ones, so their prefactors are only typical ones. On 919 calculated states, most of them outside that fit, it misses the free energy's thermal part by 12% on average (about 13-fold in a rate at 280 °C), and by far more with bulky ligands, so it's shifted to match a like calculated state where there is one. Every site is taken to cover 0.2 nm², to match the calculated one, to ignore its neighbours and to trap each molecule that strikes it while it's empty. Desorption follows from that by detailed balance. “At once” marks a constant over kT/h, about 10¹³ s⁻¹, where this theory fails and no spread is given. A reaction's rate is how fast an unreacted site is converted for good, if that were its only reaction. A product can fall back until its by-product leaves, or until a further step uses it up, which is assumed to take a second. Only the time that a site spends unreacted is counted, so a rate can exceed that step's. The rate includes the wait for a molecule, so it can't exceed the collisions, and methods that all reach that limit may still differ on the barrier. Tunnelling, other conformers and a weakly bound molecule's free gliding are left out, so the spread isn't the whole error. These are single steps on an ideal face, and not rates of growth.", "celsius": [400, 500, 600], "pressures_Pa": {"precursor": 10}}, "surfaces": {"H-terminated SiGe": {"is": "Si₀.₅Ge₀.₅(100)-(2×1), with one H on each dimer atom", "note": "The alloy is one random arrangement, with each layer half Ge and every dimer Si–Ge, whereas Ge gathers at a real face.", "slab's_band_edges_from_the_vacuum_eV": {"r²SCAN+rVV10": {"highest_filled": -5.06, "lowest_empty": -3.38}, "HSE06-D3(BJ)": {"highest_filled": -5.27, "lowest_empty": -3.2}}}, "SiO₂": {"is": "amorphous SiO₂ with 4.1 OH per nm²", "note": "This is one patch of 1.5 nm² of one glass, whose sites differ from each other and from other patches'. It has strained small rings, and hollows about 5 Å deep.", "slab's_band_edges_from_the_vacuum_eV": {"r²SCAN+rVV10": {"highest_filled": -8.15, "lowest_empty": -1.93}, "HSE06-D3(BJ)": {"highest_filled": -9.09, "lowest_empty": -1.75}}}}, "precursor_on_the_clean_surfaces": {"H-terminated SiGe": {"cell": "1.22 nm², 80 atoms before the gas, 2×2 k-points and 510 eV", "whole_molecule": {"held_by": "no bond or hydrogen bond, going by distances", "shortest_distances_Å": {"its Si to the face's H": 3.02}, "binding_energy_eV": {"r²SCAN+rVV10": -0.2, "rev-vdW-DF2": -0.2, "optB88-vdW": -0.27, "HSE06-D3(BJ)": -0.31, "ωB97M-V": -0.28, "spread": "0.11 eV (55%)"}, "vibrations": "calculated", "desorption": {"log10_prefactor_per_second_at_500_C": 13.3, "log10_rate_constant_per_second": {"r²SCAN+rVV10": [13.0, 13.1, 13.1], "rev-vdW-DF2": [13.0, 13.1, 13.1], "optB88-vdW": [12.5, 12.6, 12.7], "HSE06-D3(BJ)": [12.2, 12.4, 12.5], "ωB97M-V": [12.5, 12.6, 12.7], "spread": [0.8, 0.7, 0.6]}}}, "fastest_reaction_by_r²SCAN+rVV10_at_500_C": {"equation": "Ge–H* + SiH₄ → Ge–SiH₃* + H₂", "sort": "exchange of its H with the face's Ge–H", "lengths_at_its_top_Å": {"Ge–H, parting": 2.36, "Si–H, parting": 2.02, "H–H, forming": 0.8, "Si–Ge, forming": 3.75}, "barrier_eV": {"r²SCAN+rVV10": 2.04, "rev-vdW-DF2": 1.79, "optB88-vdW": 1.84, "HSE06-D3(BJ)": 2.01, "ωB97M-V": 2.35, "spread": "0.56 eV (27%)"}, "top_eV": {"r²SCAN+rVV10": 1.84, "rev-vdW-DF2": 1.59, "optB88-vdW": 1.57, "HSE06-D3(BJ)": 1.7, "ωB97M-V": 2.07, "spread": "0.50 eV (27%)"}, "desorption_barrier_of_the_by_product_eV": {"r²SCAN+rVV10": 0.02, "rev-vdW-DF2": 0.03, "optB88-vdW": 0.05, "HSE06-D3(BJ)": 0.05, "ωB97M-V": 0.05, "spread": "0.03 eV"}, "vibrations": "calculated", "log10_prefactor_per_second_at_500_C": 12.0}, "log10_rate_of_the_fastest_reaction_per_site_per_second": {"r²SCAN+rVV10": [-11.7, -9.8, -8.4], "rev-vdW-DF2": [-9.9, -8.2, -7.0], "optB88-vdW": [-9.8, -8.1, -6.8], "HSE06-D3(BJ)": [-10.7, -8.9, -7.6], "ωB97M-V": [-12.0, -10.1, -9.4], "spread": [2.2, 2.0, 2.6]}, "other_reactions": [{"equation": "SiH₄ → SiH₃* + H*, opening one of the face's Si–Ge bonds", "r²SCAN+rVV10": {"top_eV": 1.9, "reaction_energy_eV": -0.24}}, {"equation": "Si–H* + SiH₄ → Si–SiH₃* + H₂", "r²SCAN+rVV10": {"top_eV": 2.1}}]}, "SiO₂": {"cell": "1.45 nm², 101 atoms before the gas, 1×1 k-points and 540 eV", "whole_molecule": {"held_by": "no bond or hydrogen bond, going by distances", "shortest_distances_Å": {"its Si to the face's O": 3.23}, "bader_charge_of_the_bound_molecule_e": 0.01, "binding_energy_eV": {"r²SCAN+rVV10": -0.33, "rev-vdW-DF2": -0.31, "optB88-vdW": -0.44, "HSE06-D3(BJ)": -0.41, "ωB97M-V": -0.37, "spread": "0.13 eV (39%)"}, "vibrations": "calculated", "desorption": {"log10_prefactor_per_second_at_500_C": 13.7, "log10_rate_constant_per_second": {"r²SCAN+rVV10": [12.5, 12.7, 12.8], "rev-vdW-DF2": [12.6, 12.8, 12.9], "optB88-vdW": [11.7, 11.9, 12.1], "HSE06-D3(BJ)": [11.9, 12.1, 12.3], "ωB97M-V": [12.2, 12.4, 12.5], "spread": [0.9, 0.9, 0.8]}}}, "fastest_reaction_by_r²SCAN+rVV10_at_500_C": {"equation": "O–H* + SiH₄ → O–SiH₃* + H₂", "sort": "exchange of its H with the face's O–H", "lengths_at_its_top_Å": {"O–H, parting": 1.19, "Si–H, parting": 1.71, "H–H, forming": 1.03, "Si–O, forming": 1.83}, "barrier_eV": {"r²SCAN+rVV10": 1.5, "rev-vdW-DF2": 1.48, "optB88-vdW": 1.55, "HSE06-D3(BJ)": 1.64, "ωB97M-V": 1.82, "spread": "0.34 eV (23%)"}, "top_eV": {"r²SCAN+rVV10": 1.17, "rev-vdW-DF2": 1.17, "optB88-vdW": 1.12, "HSE06-D3(BJ)": 1.23, "ωB97M-V": 1.45, "spread": "0.33 eV (28%)"}, "desorption_barrier_of_the_by_product_eV": {"r²SCAN+rVV10": 0.03, "rev-vdW-DF2": 0.03, "optB88-vdW": 0.04, "HSE06-D3(BJ)": 0.05, "ωB97M-V": 0.03, "spread": "0.02 eV"}, "vibrations": "calculated", "log10_prefactor_per_second_at_500_C": 10.7}, "log10_rate_of_the_fastest_reaction_per_site_per_second": {"r²SCAN+rVV10": [-7.2, -6.1, -5.2], "rev-vdW-DF2": [-7.1, -6.1, -5.2], "optB88-vdW": [-6.7, -5.7, -4.9], "HSE06-D3(BJ)": [-7.6, -6.5, -5.6], "ωB97M-V": [-9.2, -7.9, -6.8], "spread": [2.5, 2.2, 1.9]}}}, "comparison": {"about": "These are calculated steps on ideal slabs, and no forecast of whether or where a film grows, even where the methods agree. A rule that we built on such steps called 22 of 50 published cases of selective deposition rightly (44%), where always saying “no selectivity” gets 25. What follows comes from the same states as the rates above. The precursor's uptake is how often an empty site gains it for at least a second. Where the bound molecule stays that long, every collision is assumed to count, less any that a calculated saddle before that state turns back. Otherwise it's the collisions times the chance of its likeliest reaction that leaves its central atom there. It has a range where a product can fall back or carry that atom off, or where the whole molecule, if it ignored its neighbours, would fill most sites but leaves within a second, as the further step that uses that state up takes a second or no time. Where r²SCAN+rVV10 has a by-product leave within that second, its calculated exit is the further step, and gives no range.", "log10_of_the_precursor's_uptake_on_H-terminated SiGe_over_that_on_SiO₂": {"r²SCAN+rVV10": [-4.6, -3.8, -3.1], "rev-vdW-DF2": [-2.8, -2.2, -1.7], "optB88-vdW": [-3.0, -2.4, -2.0], "HSE06-D3(BJ)": [-3.1, -2.5, -2.0], "ωB97M-V": [-2.8, -2.3, -2.6], "spread": [1.8, 1.6, 1.4]}, "at_500_C": "By r²SCAN+rVV10, on H-terminated SiGe the precursor is taken up by reacting (Ge–H* + SiH₄ → Ge–SiH₃* + H₂), at about 10^-10 s⁻¹. On H-terminated SiGe every H is taken to stay, but some may leave as H₂ at this temperature, and the uptake at the freed atoms, which is left out, could be far faster and so overturn any lead of the other face's. On SiO₂ the precursor is taken up by reacting (O–H* + SiH₄ → O–SiH₃* + H₂), at about 10^-6 s⁻¹. Its calculated uptake is at least tenfold faster on SiO₂ by all 5 methods. It's under 10^-4 s⁻¹ on both by all 5 methods."}, "run_times": {"about": "Measured hours of all the calculations that this pair draws on, most of which other records share. A card is a GPU.", "programs": ["dft", "dft", "PET-MAD-S 1.6.0", "simple-dftd3 1.7"], "r²SCAN+rVV10": {"core_hours": 125.98}, "rev-vdW-DF2": {"core_hours": 6.09}, "optB88-vdW": {"core_hours": 7.41}, "HSE06-D3(BJ)": {"core_hours": 47.92}, "ωB97M-V": {"core_hours": 180.27, "card_hours": 0.01}, "searches, and other runs": {"core_hours": 79.22, "card_hours": 0.09}}}